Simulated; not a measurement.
{"formula": "Sr3Ga3TaSi2O14", "space_group": "P321", "property": "relaxed structure and ground state", "method": {"name": "revPBE", "program": "dft", "in_general": "The crystal is relaxed with density functional theory in a plane-wave PAW code, using revPBE, a GGA functional, with spin. DFT starts from a learned potential's guess (PET-MAD or PET-OMat) where that lies near the starting structure, and from the starting structure too where the guess goes far. A few collinear magnetic orders are tried wherever a moment survives, and the relaxation keeps the starting symmetry unless such an order lowers it. All this is at 0 K, for perfectly ordered crystals, without zero-point energy, spin–orbit coupling, a Hubbard U or long-range dispersion forces."}, "values": {"volume_Å3_per_atom": 14.0, "density_g_per_cm3": 4.81, "formation_energy_eV_per_atom": -2.517, "band_gap_eV": 3.82, "least_direct_gap_eV": 3.9, "magnetic_order": "none"}, "structure": {"cell": {"a": 8.487, "c": 5.162}, "sites": [["Sr", "3e", 0.4245, 0, 0], ["Ga", "3f", 0.743, 0, 0.5], ["Ta", "1a", 0, 0, 0], ["Si", "2d", "1/3", "2/3", 0.5344], ["O", "2d", "1/3", "2/3", 0.2219], ["O", "6g", 0.098, 0.2207, 0.2287], ["O", "6g", 0.1655, 0.6878, 0.6684]], "relaxed_in": "revPBE", "starting_structure": "a measured one from the Crystallography Open Database", "before_relaxation": {"space_group": "P321", "cell": {"a": 8.293, "c": 5.078}, "sites": [["Sr", "3e", 0.4292, 0, 0], ["Ga", "3f", 0.7464, 0, 0.5], ["Ta", "1a", 0, 0, 0], ["Si", "2d", "1/3", "2/3", 0.5341], ["O", "2d", "1/3", "2/3", 0.219], ["O", "6g", 0.0945, 0.2208, 0.2307], ["O", "6g", 0.1675, 0.6933, 0.669]]}}, "measured": ["Measured at an unlisted temperature: a = 8.293 Å and c = 5.078 Å (Takeda et al., Materials Research Bulletin 35, 245, 2000; COD 1526739). The relaxed volume is 6.5% larger. In the measured cell, the relaxed fractional coordinates put every atom within 0.04 Å of its measured place."], "notes_on_the_results": {"notes": ["Relaxed Sr₃Ga₃TaSi₂O₁₄: space group P321, 23 atoms in the primitive cell, 14.00 Å³ per atom, 4.81 g/cm³", "Neighbours: Sr has 8 O at 2.55 to 2.99 Å. Ga has 4 O (2 at 1.86 and 2 at 1.90 Å) [GaO₄ tetrahedron, angles 104 to 127°]. Ta has 6 O at 2.01 Å [TaO₆ octahedron, angles 87 to 95°]. Si has 4 O (1 at 1.61 and 3 at 1.67 Å) [SiO₄ tetrahedron, angles 104 to 114°]. O1 has 1 Si at 1.61 Å and 3 Sr at 2.78 Å. O2 has 1 Ga at 1.86 Å, 1 Ta at 2.01 Å (Ga–O–Ta 122°) and 1 Sr at 2.55 Å. O3 has 1 Si at 1.67 Å, 1 Ga at 1.90 Å (Si–O–Ga 128°) and 2 Sr at 2.60 and 2.99 Å. The shortest Ga–Si distance is 3.21 Å, Ga–Ta 3.38 Å, Sr–Si 3.49 Å, Sr–Ta 3.60 Å, Sr–Ga 3.74 Å and Ga–Ga 3.78 Å.", "Formation energy: −2.517 eV per atom, from fcc Sr (space group Fm-3m, ferromagnetic in revPBE, unlike the real metal), α-Ga (space group Cmce), bcc Ta (space group Im-3m), Si (space group Fd-3m) and O₂ molecules.", "Magnetism: no moments survive from a start with parallel spins.", "Band gap (revPBE): 3.82 eV, indirect, from a point near k = (0, 0, 0.33) to Γ. The least direct gap is 3.90 eV, at Γ. Here k is in the reciprocal axes of the conventional cell."]}, "run_times": {"this_calculation": ["revPBE single point, 2 runs (23 atoms): 19 s (36 k-points, spin-polarised) and 24 s (175 k-points) on 4 vCPUs (AMD EPYC).", "revPBE relaxation (23 atoms, 36 k-points, 8 steps): 26 s on 4 vCPUs (AMD EPYC).", "revPBE single point with band energies (23 atoms, 36 k-points, bands at 58 k-points): 10 s on 16 vCPUs (AMD EPYC).", "revPBE single point with band energies (23 atoms, 36 k-points, bands at 33 k-points): 25 s on 4 vCPUs (AMD EPYC).", "Together these used 8.9 vCPU-minutes."]}}